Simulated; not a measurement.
{"formula": "Ba2Rh3IrGe4", "space_group": "P-4m2", "property": "band gap", "method": {"name": "HSE06, without phonons or spin–orbit coupling", "program": "dft", "known_error": "In our tests HSE06 closed several narrow gaps, of up to 0.3 eV, and an optical one of 0.75 eV. A zero can also be false where the real crystal has a lower symmetry."}, "values": {"band_gap_eV": 0.0, "band_gap_with_spin_orbit_eV": null}, "structure": {"cell": {"a": 4.188, "c": 12.175}, "sites": [["Ba", "2g", 0, 0.5, 0.2508], ["Rh", "1a", 0, 0, 0], ["Rh", "1b", 0.5, 0.5, 0], ["Rh", "1c", 0.5, 0.5, 0.5], ["Ir", "1d", 0, 0, 0.5], ["Ge", "2g", 0, 0.5, 0.603], ["Ge", "2g", 0, 0.5, 0.8985]], "relaxed_in": "r²SCAN", "starting_structure": "a guess, made by putting other elements into another crystal's structure, and relaxing or resizing it with learned potentials"}, "ground_state": {"method": "r²SCAN", "program": "dft", "energy_above_hull_meV_per_atom": 0, "band_gap_eV": 0.0, "band_gap_with_spin_orbit_eV": 0.0, "magnetic_order": "none"}, "notes_on_the_results": {"notes": ["HSE06 with spin–orbit coupling wasn't run, since so plain a metal would have no gap with it either."]}, "run_times": {"this_property": ["HSE06 single point with band energies (10 atoms, 147 k-points, bands at 7 k-points): 60 s on 16 vCPUs (AMD EPYC)."]}}